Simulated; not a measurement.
{"formula": "In7Sn2Bi3", "space_group": "P2/m", "property": "optical response and colour of a metal", "method": {"name": "r²SCAN+rVV10", "program": "dft", "known_error": "In our tests on 21 metals, its reflectance near 633 nm missed the measured one by 4 percentage points in the median, but by 19 to 28 in copper, TiN and AuAl₂, and in an earlier test by 38 in VN."}, "notes": ["The spectrum is that of independent particles, without local fields or spin–orbit coupling. The free electrons' damping isn't calculated, but taken as 0.1 eV. The transitions between bands are smeared by 0.1 eV, and their lifetimes, which would smooth peaks and dips, are left out.", "A reflectance is a flat surface's at normal incidence, and the colour is that of its mirror reflection in daylight. They and ε are means over polarisations. The film is free-standing and has that mean ε, and the sunlight is AM1.5G. The sphere is far smaller than the wavelength, and a value for a range is a mean over photon energy.", "The lowest plasmon is taken as the first energy at which ε₁ rises through zero with an ε₂ under 2, or under 5 if that zero is sharp. The strongest peak of energy loss can lie far higher. Over 8 eV ε₁ often grazes zero, so the plasmon can be many eV wide, and another zero could have counted. Its energy hasn't been tested against measurement."], "caution": "The crystal's structure or ground state is in some doubt; see the notes after the results.", "structure": {"cell": {"a": 6.405, "b": 3.225, "c": 16.255, "beta": 93.05}, "sites": [["In", "1a", 0, 0, 0], ["In", "2m", 0.2331, 0, 0.8333], ["In", "2n", 0.2311, 0.5, 0.1626], ["In", "2n", 0.2589, 0.5, 0.5103], ["Sn", "2n", -0.011, 0.5, 0.6658], ["Bi", "1e", 0.5, 0.5, 0], ["Bi", "2m", 0.4834, 0, 0.322]], "relaxed_in": "r²SCAN+rVV10", "starting_structure": "a calculated one from the Alexandria database"}, "values": {"unscreened_plasma_energy_of_free_electrons_eV": 6.02, "least_unscreened_plasma_energy_over_polarisations_eV": 5.55, "polarisation_of_plasmon_and_onset": "in the direction in which the crystal conducts best", "lowest_plasmon_eV": 11.9, "interband_onset_eV": null, "reflectance_percent": {"450 nm": 83, "550 nm": 82, "633 nm": 82, "650 nm": 82}, "permittivity_at_633_nm": {"ε1": -35, "ε2": 28}, "interband_ε2": {"0.5 eV": 207, "0.75 eV": 120, "1 eV": 83, "1.25 eV": 58, "1.5 eV": 46, "2 eV": 27, "3 eV": 9.3, "5 eV": 1.8}, "plasmonic_quality_−ε1/ε2_at_633_nm": 1.2, "colour_CIELAB": {"L*": 93, "a*": 0, "b*": 0, "C*": 0}, "sunlight_absorbed_by_an_opaque_piece_percent": 17, "daylight_through_a_10_nm_film_percent": 11, "width_of_hyperbolic_range_eV": 0.0, "absorption_of_a_small_sphere_in_water_um2_per_um3": {"400 to 700 nm": 5.7, "700 to 1350 nm": 1.6}, "mean_interband_ε2_from_800_to_2500_nm": 93}, "ground_state": {"method": "r²SCAN+rVV10", "program": "dft", "energy_above_hull_meV_per_atom": 101, "magnetic_order": "none"}, "notes_on_the_results": {"notes": ["The free electrons' plasma energy is 6.02 eV (6.4 along b, 6.0 nearly perpendicular to the bc plane and 5.5 at 4° from c). The plasmon is given for light polarised in the direction in which the crystal conducts best. With the transitions between bands, the lowest plasmon lies at 11.90 eV, where that polarisation's ε₁ rises through zero and ε₂, with the free electrons' part, is 0.27.", "For light polarised in the direction in which the crystal conducts best, the ε₂ of the transitions between bands is already over 1 at 0.3 eV, the lowest energy that is looked at, so no onset is given. A clear window, in which it stays under 1 just above the plasmon, is looked for only where the plasmon lies under 5 eV.", "At 633 nm, depending on the polarisation, the reflectance runs from 79 to 84%, a contrast of 5 points.", "The absorption of a small sphere of it in water has no strong, clear peak between 0.5 and 5 eV, but rises to 72 μm² per μm³ by 5 eV. The sphere's plasmon needs ε₁ near −3.5 and a small ε₂.", "The remaining notes are on the crystal's structure and ground state.", "The crystal's relaxation moved far from the starting structure."]}, "run_times": {"this_property": ["r²SCAN+rVV10 single point with independent-particle optics (12 atoms, 180 k-points, 90-point k-mesh for the optics, 179 bands, k·p interpolation between the k-points): 54 s on 16 vCPUs (AMD EPYC)."]}}